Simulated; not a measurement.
{"formula": "Y2Fe14B", "space_group": "P4_2/mnm", "property": "a calculation that gave no result", "of": "relaxed structure and ground state", "method": {"name": "vdW-DF2", "program": "VASP 6.6.1", "in_general": "The crystal is relaxed with density functional theory in VASP, a plane-wave PAW code, using vdW-DF2, a nonlocal van der Waals functional, with spin. DFT starts from a learned potential's guess (PET-MAD or PET-OMat) where that lies near the starting structure, and from the starting structure too where the guess goes far. A few collinear magnetic orders are tried wherever a moment survives, and the relaxation keeps the starting symmetry unless such an order lowers it. All this is at 0 K, for perfectly ordered crystals, without zero-point energy, spin–orbit coupling or a Hubbard U. VASP gives the energies, forces and stresses, and our own optimiser moves the atoms and the cell, with the stress corrected for the finite cutoff."}, "notes": ["Its times may leave out other runs that it had begun."], "structure": {"relaxed_in": null, "starting_structure": "a measured one from the Crystallography Open Database", "before_relaxation": {"space_group": "P4_2/mnm", "cell": {"a": 8.758, "c": 12.005}, "sites": [["Y", "4f", 0.143, 0.143, 0], ["Y", "4g", 0.27, 0.73, 0], ["Fe", "4c", 0, 0.5, 0], ["Fe", "4e", 0, 0, 0.385], ["Fe", "8j", 0.182, 0.182, 0.254], ["Fe", "8j", 0.402, 0.402, 0.295], ["Fe", "16k", 0.037, 0.64, 0.176], ["Fe", "16k", 0.067, 0.724, 0.372], ["B", "4f", 0.377, 0.377, 0]]}}, "notes_on_the_results": {"notes": ["It was stopped before it finished."]}, "run_times": {"this_calculation": ["The learned potential PET-OMat, first guess at the structure, which DFT may not use (68 atoms): 11 s on 4 vCPUs (AMD EPYC).", "VASP, vdW-DF2 single point (68 atoms, 8 k-points, spin-polarised, light settings): 89 min on 32 vCPUs (AMD EPYC).", "The learned potential PET-OMat, finite-difference Hessian to precondition DFT's relaxation (68 atoms): 17 s on 4 vCPUs (AMD EPYC).", "VASP, vdW-DF2 relaxation, unfinished (68 atoms, 36 k-points, spin-polarised): 10 h on 32 vCPUs (AMD EPYC).", "Together these used 367 vCPU-hours."]}}